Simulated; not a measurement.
{"material": "amorphous Si₂N₂O", "defect": "Ru in place of Si", "method": "These results are calculated by density functional theory, in the hybrid HSE06 unless a key names another functional. The film is modelled by 6 periodic cells, with no surface, which were chosen from 32 for a low energy, a wide gap and few dangling bonds. First the learned potential PET-MAD-S 1.6 quenched 1 from the melt at about 60 K/ps, with springs to keep hot anions from pairing; learned NEP potentials quenched 5 from the melt at about 4 K/ps and a chosen density, with springs against gas molecules, and the learned PET-MAD-S 1.6 annealed those. r²SCAN then aged each by keeping whichever of over 100 local disturbances lowered it, and r²SCAN+rVV10 relaxed it to zero stress. Plain r²SCAN then relaxed its atoms once more. Each site is a random Si atom of a cell. The film only relaxes about the defect, and isn't melted or annealed with it, so an impurity that was there during growth may be bonded otherwise. Our plane-wave PAW DFT code relaxed each charge at fixed volume and spin, first in r²SCAN (500 eV) from distorted starts and from the neighbouring charges' structures, and then in HSE06 (450 eV) from the best of those, at the k-point (¼, ¼, ¼), with Γ too for the band edges. Spin–orbit coupling and zero-point motion are left out. Charged cells have Kumagai and Oba's correction, and vertical levels that of Gake et al., both in our own code, with the film's dielectric constants from perturbation theory in r²SCAN, at Γ in one to three of its cells.", "known_error": "In our tests, mostly on vacancies, H and main-group guests in oxides and nitrides, a site's thermodynamic level in HSE06 moved by 0.05 eV in VASP at the same structures (root mean square), by 0.2 in a cell four times as large, and by 0.2 with 60% more starts, which moved a mean of six sites by 0.1. Most hardly moved, and a few by 1 eV or more. Those starts moved HSE06's vertical levels by 0.4 eV, and formation energies in both HSE06 and r²SCAN by 0.2, apart from two sites in Si₃N₄. Where we compared them, HSE06's gaps of such cells lay from about 1.5 eV under measured ones (SiO₂ and AlN) to about 1 over (Nb₂O₅), so whether a level near an edge is in a real film's gap isn't settled.", "check_against_measurements": "We found no measured level of an identified defect in an amorphous nitride. In HSE06, eleven vertical levels in amorphous oxides were 0.9 eV from measured absorption, photoemission and detrapping energies (root mean square), which misses our bar of 0.6, though an absorption also has the attraction that these leave out. The error in a change was 1.2 eV, against 2.1 for predicting none. HSE06's thermodynamic levels in two silicate glasses failed against redox potentials in melts: under 80% of pairs were in order, and changes were worse than predicting none. A melt compensates each charge and these cells don't, and the errors follow the defect's charge, by about 1 eV for each unit.", "definitions": "A level is the Fermi level at which two relaxed charges are equal in energy, whatever barrier lies between them. A vertical level keeps the atoms of its first charge, and has no attraction between electron and hole. Each method's edges are its own highest filled and lowest empty levels of the same cell with nothing added. They can be tail states, and they and the film's own traps can lie on the miscoordinated atoms that a fast quench leaves. U is the level at which a charge gains an electron less that at which it loses one. It is given only at sites where every carrier is on or beside the defect, and the spin on the Ru changes in both steps with no bond between anions made or broken, so its mean needn't be the difference of the mean levels. A carrier counts as spread if under about half of it lies in a sphere of 15 atoms' volume. So small a cell can't hold a shallow, hydrogen-like state. A state with no unpaired electron is spin-restricted. Each method has its own state of each charge, which is the lowest that it found, except that one with a spread carrier has to be 0.7 eV lower to count, and one with a carrier trapped elsewhere 0.5 eV. Charges that weren't tried can be lower, as the film itself can trap further carriers. A bond is any contact within 0.45 Å of the covalent radii's sum that no third atom bridges at over 80°. Formation energies have the Fermi level at the method's own valence edge, and exchange atoms with hcp Ru and Si. They leave out what the glass itself gained, where undoing the defect shows a gain. If the Ru held all the change, its formal valence would be the charge plus 4. An atom's spin or share is that in its Voronoi cell.", "charges_tried": ["+2", "+1", "0", "−1", "−2"], "site": "5 of 6", "place_angstrom": [6.78, 9.85, 6.6], "bonds_of_the_Si_that_was_there_in_r2scan": "O at 1.63, N at 1.69, N at 1.73, N at 1.78 Å", "the_host_cells_atoms_by_number_of_bonds_in_r2scan": {"N": {"2": 1, "3": 41, "4": 2}, "O": {"2": 22}, "Si": {"4": 43, "5": 1}}, "structure_before_relaxing_made_from_the_r2scan_host": {"lattice_angstrom": [[11.337, 0.254, -0.166], [0.25, 10.984, -0.148], [-0.163, -0.148, 10.613]], "positions_angstrom": {"N1": [8.77, 9.13, 2.86], "N2": [8.17, 6.69, 4.06], "N3": [2.21, 6.44, 2.21], "N4": [10.74, 3.15, 1.56], "N5": [10.92, 9.67, 0.27], "N6": [0.51, 2.91, 10.1], "N7": [9.17, 7.46, 9.51], "N8": [11.46, 5.09, 3.51], "N9": [9.17, 4.62, 10.14], "N10": [5.64, 9.97, 2.73], "N11": [2.77, 4.83, 10.33], "N12": [8.68, 7.69, 6.68], "N13": [3.48, 1.18, 2.65], "N14": [6.34, 8.63, 5.38], "N15": [10.79, 10.63, 2.88], "N16": [7.32, 0.22, 6.13], "N17": [9.13, 4.55, 5.44], "N18": [8.39, 0.29, 0.86], "N19": [7.36, 4.24, 8.06], "N20": [2.13, 9.41, 2.17], "N21": [6.39, 2.25, 1.66], "N22": [6.63, 4.73, 0.22], "N23": [3.69, 10.61, 0.24], "N24": [2.83, 3.4, 8.26], "N25": [6.66, 5.74, 5.85], "N26": [4.66, 9.15, 8.93], "N27": [-0.02, 8.02, 7.86], "N28": [7.24, 9.33, 8.19], "N29": [7.6, 2.59, 5.81], "N30": [10.2, 1.32, 5.37], "N31": [10.31, 1.21, 9.96], "N32": [4.44, 4.2, 2.03], "N33": [9.78, 2.94, 7.61], "N34": [3.45, 2.3, 0.21], "N35": [5.73, 0.41, 10.11], "N36": [-0.3, 5.66, 1.09], "N37": [4.19, 8.08, 0.94], "N38": [4.15, 10.43, 4.59], "N39": [1.0, 0.55, 1.45], "N40": [5.65, 1.64, 4.31], "N41": [7.08, 4.03, 3.27], "N42": [8.21, 1.09, 3.54], "N43": [3.41, 0.74, 8.56], "N44": [2.04, 3.66, 2.07], "O45": [8.64, 6.83, 1.38], "O46": [0.62, 1.98, 3.82], "O47": [2.84, 9.79, 6.75], "O48": [6.75, 6.8, 8.35], "O49": [4.02, 7.91, 3.65], "O50": [6.67, 9.06, 0.22], "O51": [5.06, 2.29, 6.97], "O52": [0.52, 1.46, 7.72], "O53": [2.27, 8.54, 9.3], "O54": [2.73, 1.44, 6.12], "O55": [5.36, 10.58, 6.89], "O56": [0.43, 7.13, 10.02], "O57": [11.25, 7.84, 2.88], "O58": [0.29, 3.57, 5.98], "O59": [11.05, 6.5, 5.73], "O60": [10.46, 8.98, 5.14], "O61": [1.41, 10.69, 4.75], "O62": [4.72, 5.31, 7.98], "O63": [9.66, 9.9, 8.8], "O64": [2.25, 6.2, 8.05], "O65": [7.69, 2.3, 9.94], "O66": [6.42, 7.59, 2.35], "Si67": [3.5, 2.73, 1.89], "Si68": [10.39, 7.86, 6.36], "Si69": [8.01, 7.57, 2.63], "Si70": [0.58, 3.35, 2.93], "Si71": [7.11, 1.43, 0.35], "Si72": [10.76, 5.04, 5.11], "Si73": [2.3, 3.22, 9.9], "Si74": [8.93, 10.81, 2.35], "Si75": [6.29, 5.47, 7.53], "Si76": [9.74, 10.73, 10.17], "Si77": [7.59, 3.95, 9.79], "Si78": [2.58, -0.01, 1.77], "Si79": [4.69, 0.44, 3.59], "Si80": [3.08, 7.94, 2.29], "Si81": [6.16, 4.05, 1.64], "Si82": [10.33, 8.99, 3.55], "Si83": [6.17, 1.63, 5.98], "Si84": [8.44, 3.68, 6.85], "Si85": [0.15, 1.75, 0.7], "Si86": [1.32, 7.36, 8.69], "Si87": [10.75, 4.36, 0.34], "Si88": [8.49, 1.17, 5.27], "Si89": [0.49, 6.15, 2.53], "Si90": [9.52, 6.41, 0.11], "Si91": [10.94, 2.48, 6.42], "Si92": [6.19, 9.74, 9.46], "Si93": [2.82, 10.85, 5.51], "Si94": [10.83, 2.22, 8.73], "Si95": [7.42, 7.27, 5.51], "Si96": [6.92, 2.29, 3.3], "Si97": [4.01, 0.77, 10.15], "Si98": [7.69, 5.04, 4.53], "Si99": [-0.05, 0.58, 4.32], "Si100": [3.54, 8.89, 10.19], "Si101": [3.5, 2.04, 7.45], "Si102": [8.02, 7.8, 8.29], "Si103": [5.09, 9.05, 4.19], "Si104": [0.59, 9.96, 1.65], "Si105": [10.56, 8.5, 9.36], "Si106": [3.0, 5.06, 1.48], "Si107": [4.04, 10.19, 7.76], "Si108": [3.27, 5.05, 8.63], "Si109": [5.71, 8.76, 1.49], "Ru110": [6.78, 9.85, 6.6]}}, "gap_in_hse06_ev": 4.71, "gap_in_r2scan_ev": 3.81, "levels": [{"charges": "+2/+1", "above_valence_edge_in_hse06_ev": -0.51, "below_conduction_edge_in_hse06_ev": 5.22, "above_valence_edge_in_r2scan_ev": -0.85, "notes_on_hse06": ["Here it lies below the valence edge, so charge +2 is at best metastable."]}, {"charges": "+1/0", "above_valence_edge_in_hse06_ev": 1.36, "below_conduction_edge_in_hse06_ev": 3.35, "above_valence_edge_in_r2scan_ev": 0.89}, {"charges": "0/−1", "above_valence_edge_in_hse06_ev": 1.76, "below_conduction_edge_in_hse06_ev": 2.95, "above_valence_edge_in_r2scan_ev": 1.32}, {"charges": "−1/−2", "above_valence_edge_in_hse06_ev": 3.21, "below_conduction_edge_in_hse06_ev": 1.5, "above_valence_edge_in_r2scan_ev": 2.68}], "vertical_levels": [{"from_charge": "+2", "to_charge": "+1", "above_valence_edge_in_hse06_ev": 0.37, "below_conduction_edge_in_hse06_ev": 4.35}, {"from_charge": "+1", "to_charge": "0", "above_valence_edge_in_hse06_ev": 2.22, "below_conduction_edge_in_hse06_ev": 2.5}, {"from_charge": "0", "to_charge": "−1", "above_valence_edge_in_hse06_ev": 2.59, "below_conduction_edge_in_hse06_ev": 2.12}, {"from_charge": "−1", "to_charge": "0", "above_valence_edge_in_hse06_ev": 0.95, "below_conduction_edge_in_hse06_ev": 3.76}, {"from_charge": "−1", "to_charge": "−2", "above_valence_edge_in_hse06_ev": 4.18, "below_conduction_edge_in_hse06_ev": 0.53}, {"from_charge": "−2", "to_charge": "−1", "above_valence_edge_in_hse06_ev": 2.22, "below_conduction_edge_in_hse06_ev": 2.5}], "u_by_charge_in_hse06_ev": {"+1": 1.87, "0": 0.4, "−1": 1.44}, "states_in_hse06": [{"charge": "+2", "unpaired_electrons": 0, "carriers": "on or beside the defect", "formation_energy_in_r2scan_ev": 4.76, "correction_included_in_hse06_ev": 1.32, "bonds_of_the_added_Ru": "N at 1.64, N at 1.87, N at 1.97, O at 2.09, N at 2.10 Å", "other_minima": [{"uncorrected_energy_over_this_in_hse06_ev": -0.41, "unpaired_electrons": 2, "carriers": "some trapped elsewhere in the film"}], "unpaired_electrons_tried_in_either_method": [0, 2], "starts": {"HSE06": 2, "r²SCAN": 26}, "largest_force_ev_per_angstrom": 0.025, "relaxed_positions_of_atoms_that_moved_over_0.15_angstrom": {"N12": [8.49, 7.89, 6.65], "N16": [8.23, -0.26, 6.14], "N17": [8.98, 4.34, 5.45], "N23": [3.66, 10.66, 0.08], "N24": [2.69, 3.47, 8.24], "N26": [4.8, 9.32, 8.79], "N28": [7.36, 9.35, 8.35], "N29": [7.53, 2.14, 6.11], "N43": [3.63, 0.91, 8.44], "O47": [3.12, 9.9, 6.72], "O51": [4.87, 2.63, 6.76], "O53": [2.39, 8.53, 9.07], "O55": [5.8, 11.04, 6.69], "O59": [10.71, 6.45, 5.76], "Si72": [10.62, 4.98, 5.1], "Si83": [5.87, 1.61, 6.03], "Si84": [8.37, 3.5, 6.93], "Si88": [8.65, 1.19, 5.2], "Si95": [7.28, 7.2, 5.47], "Si100": [3.6, 8.95, 10.0], "Si101": [3.39, 2.21, 7.36], "Si107": [4.36, 10.44, 7.6], "Ru110": [7.35, 9.65, 6.5]}}, {"charge": "+1", "unpaired_electrons": 1, "carriers": "on or beside the defect", "lowest_of_the_charges_tried_at_fermi_levels": "below 1.36 eV", "formation_energy_in_r2scan_ev": 3.9, "correction_included_in_hse06_ev": 0.4, "bonds_of_the_added_Ru": "N at 1.70, N at 1.89, N at 1.97, O at 2.12, N at 2.14 Å", "atoms_with_most_spin": [{"atom": "N16", "spin": 0.49, "from_the_added_atom_angstrom": 1.7, "bonds": "Ru at 1.70, Si at 1.71 Å"}, {"atom": "Ru110", "spin": 0.41}], "unpaired_electrons_tried_in_either_method": [1, 3], "starts": {"HSE06": 1, "r²SCAN": 18}, "largest_force_ev_per_angstrom": 0.037, "relaxed_positions_of_atoms_that_moved_over_0.15_angstrom": {"N12": [8.52, 7.85, 6.65], "N14": [6.2, 8.52, 5.27], "N16": [8.24, -0.42, 5.9], "N17": [8.99, 4.35, 5.45], "N23": [3.65, 10.66, 0.08], "N24": [2.7, 3.48, 8.24], "N26": [4.82, 9.35, 8.78], "N28": [7.39, 9.37, 8.37], "N29": [7.53, 2.16, 6.12], "N37": [4.19, 8.14, 0.8], "N43": [3.64, 0.93, 8.44], "O47": [3.13, 9.92, 6.73], "O51": [4.87, 2.65, 6.75], "O53": [2.41, 8.54, 9.06], "O55": [5.79, 11.08, 6.68], "O56": [0.54, 7.26, 10.03], "O59": [10.75, 6.42, 5.79], "Si83": [5.88, 1.62, 6.04], "Si84": [8.36, 3.5, 6.92], "Si92": [6.27, 9.85, 9.53], "Si95": [7.29, 7.21, 5.47], "Si100": [3.62, 8.97, 9.99], "Si101": [3.4, 2.22, 7.36], "Si107": [4.39, 10.46, 7.59], "Ru110": [7.3, 9.6, 6.5]}}, {"charge": "0", "unpaired_electrons": 0, "carriers": "on or beside the defect", "lowest_of_the_charges_tried_at_fermi_levels": "above 1.36 eV and below 1.76 eV", "formation_energy_in_r2scan_ev": 4.8, "bonds_of_the_added_Ru": "N at 1.88, N at 1.91, N at 1.94, N at 2.14, O at 2.18 Å", "other_minima": [{"uncorrected_energy_over_this_in_hse06_ev": 1.01, "unpaired_electrons": 2}], "unpaired_electrons_tried_in_either_method": [0, 2, 4], "starts": {"HSE06": 2, "r²SCAN": 26}, "largest_force_ev_per_angstrom": 0.036, "relaxed_positions_of_atoms_that_moved_over_0.15_angstrom": {"N1": [8.65, 9.18, 2.96], "N5": [10.87, 9.63, 0.41], "N12": [8.58, 7.83, 6.67], "N15": [10.67, 10.6, 3.06], "N16": [8.54, -0.56, 5.57], "N17": [8.99, 4.31, 5.43], "N23": [3.44, 10.69, 0.08], "N26": [4.79, 9.38, 8.81], "N28": [7.38, 9.37, 8.31], "N29": [7.57, 2.05, 6.14], "N30": [10.34, 1.45, 5.24], "N37": [4.21, 8.19, 0.81], "N39": [0.85, 0.65, 1.82], "N43": [3.66, 0.93, 8.44], "O46": [0.74, 2.2, 3.9], "O47": [3.14, 9.96, 6.7], "O51": [4.92, 2.64, 6.76], "O53": [2.44, 8.5, 9.03], "O55": [5.81, 11.07, 6.66], "O56": [0.57, 7.27, 10.07], "O57": [11.39, 8.01, 2.55], "O59": [10.77, 6.24, 6.06], "O60": [10.68, 8.53, 5.04], "Si72": [10.65, 4.94, 5.13], "Si78": [2.37, -0.04, 1.71], "Si82": [9.74, 9.53, 4.26], "Si83": [5.9, 1.59, 6.03], "Si84": [8.38, 3.44, 6.91], "Si85": [0.13, 1.74, 0.86], "Si88": [8.67, 1.11, 5.17], "Si99": [0.09, 0.72, 4.1], "Si100": [3.57, 9.0, 10.02], "Si101": [3.44, 2.22, 7.37], "Si104": [0.35, 9.26, 2.05], "Si107": [4.4, 10.47, 7.57], "Ru110": [7.41, 9.6, 6.45]}}, {"charge": "−1", "unpaired_electrons": 1, "carriers": "on or beside the defect", "lowest_of_the_charges_tried_at_fermi_levels": "above 1.76 eV and below 3.21 eV", "formation_energy_in_r2scan_ev": 6.12, "correction_included_in_hse06_ev": 0.0, "bonds_of_the_added_Ru": "N at 1.92, N at 2.00, N at 2.04, N at 2.17, O at 2.18 Å", "atoms_with_most_spin": [{"atom": "Ru110", "spin": 0.71}], "unpaired_electrons_tried_in_either_method": [1, 3, 5], "starts": {"HSE06": 1, "r²SCAN": 29}, "largest_force_ev_per_angstrom": 0.024, "relaxed_positions_of_atoms_that_moved_over_0.15_angstrom": {"N14": [6.24, 8.55, 5.23], "N15": [10.68, 10.61, 3.05], "N16": [8.57, -0.56, 5.51], "N17": [8.98, 4.32, 5.43], "N23": [3.46, 10.68, 0.08], "N26": [4.8, 9.38, 8.83], "N28": [7.41, 9.37, 8.43], "N29": [7.58, 2.04, 6.13], "N30": [10.33, 1.47, 5.24], "N37": [4.2, 8.18, 0.81], "N39": [0.88, 0.66, 1.75], "N43": [3.66, 0.93, 8.45], "O46": [0.74, 2.17, 3.87], "O47": [3.15, 9.95, 6.72], "O51": [4.93, 2.64, 6.76], "O53": [2.45, 8.49, 9.02], "O55": [5.8, 11.07, 6.69], "O56": [0.59, 7.28, 10.07], "O57": [11.39, 8.01, 2.54], "O59": [10.79, 6.23, 6.05], "O60": [10.65, 8.5, 5.02], "O63": [9.82, 9.92, 8.87], "Si72": [10.64, 4.94, 5.13], "Si78": [2.37, -0.04, 1.7], "Si82": [9.72, 9.53, 4.25], "Si83": [5.91, 1.57, 6.03], "Si84": [8.37, 3.43, 6.9], "Si88": [8.66, 1.07, 5.16], "Si92": [6.27, 9.83, 9.56], "Si99": [0.07, 0.7, 4.15], "Si100": [3.58, 8.99, 10.02], "Si101": [3.45, 2.21, 7.37], "Si104": [0.35, 9.26, 2.05], "Si107": [4.42, 10.47, 7.58], "Ru110": [7.41, 9.61, 6.53]}}, {"charge": "−2", "unpaired_electrons": 2, "carriers": "on or beside the defect", "lowest_of_the_charges_tried_at_fermi_levels": "above 3.21 eV", "formation_energy_in_r2scan_ev": 8.8, "correction_included_in_hse06_ev": 0.49, "bonds_of_the_added_Ru": "N at 2.02, N at 2.12, N at 2.13, O at 2.17, N at 2.19 Å", "atoms_with_most_spin": [{"atom": "Ru110", "spin": 1.48}, {"atom": "N14", "spin": 0.14, "from_the_added_atom_angstrom": 2.1, "bonds": "Si at 1.65, Si at 1.68, Ru at 2.12 Å"}, {"atom": "N16", "spin": 0.12, "from_the_added_atom_angstrom": 2.1, "bonds": "Si at 1.65, Si at 1.65, Ru at 2.13 Å"}, {"atom": "N28", "spin": 0.12, "from_the_added_atom_angstrom": 2.0, "bonds": "Si at 1.64, Si at 1.69, Ru at 2.02 Å"}], "other_minima": [{"uncorrected_energy_over_this_in_hse06_ev": 0.25, "unpaired_electrons": 0}], "unpaired_electrons_tried_in_either_method": [0, 2, 4], "starts": {"HSE06": 2, "r²SCAN": 30}, "largest_force_ev_per_angstrom": 0.023, "relaxed_positions_of_atoms_that_moved_over_0.15_angstrom": {"N5": [10.85, 9.61, 0.43], "N13": [3.48, 1.11, 2.5], "N14": [6.1, 8.43, 5.17], "N15": [10.7, 10.61, 3.05], "N16": [8.65, -0.56, 5.57], "N17": [8.98, 4.32, 5.43], "N23": [3.48, 10.64, 0.05], "N26": [4.85, 9.36, 8.81], "N28": [7.54, 9.42, 8.52], "N29": [7.58, 2.04, 6.12], "N30": [10.32, 1.52, 5.23], "N37": [4.19, 8.14, 0.77], "N39": [0.91, 0.66, 1.67], "N40": [5.68, 1.48, 4.3], "N43": [3.69, 0.9, 8.44], "O46": [0.76, 2.12, 3.84], "O47": [3.16, 9.94, 6.72], "O49": [3.96, 7.89, 3.48], "O51": [4.93, 2.62, 6.74], "O53": [2.51, 8.45, 8.96], "O55": [5.79, 11.05, 6.65], "O56": [0.65, 7.31, 10.08], "O57": [11.4, 7.99, 2.54], "O59": [10.81, 6.22, 6.03], "O60": [10.64, 8.46, 5.0], "O63": [9.96, 9.93, 8.84], "Si68": [10.35, 7.71, 6.42], "Si72": [10.64, 4.93, 5.11], "Si78": [2.39, -0.06, 1.65], "Si80": [3.06, 7.93, 2.12], "Si82": [9.71, 9.53, 4.29], "Si83": [5.92, 1.54, 6.01], "Si84": [8.36, 3.43, 6.89], "Si88": [8.67, 1.04, 5.18], "Si92": [6.33, 9.82, 9.56], "Si95": [7.27, 7.28, 5.52], "Si99": [0.05, 0.69, 4.19], "Si100": [3.62, 8.97, 9.97], "Si101": [3.47, 2.19, 7.37], "Si104": [0.33, 9.25, 2.06], "Si107": [4.46, 10.44, 7.56], "Ru110": [7.32, 9.52, 6.52]}}]}